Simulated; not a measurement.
{"film": "CuAl2", "face": "θ-CuAl₂(101)", "precursor": "[Cu(Me-amd)]2", "co_reactants": ["Al(N(CH3)2)3", "H2"], "abbreviations": {"HMe-amd": "N,N'-dimethylacetamidine, C4H10N2", "Me-amd": "N,N'-dimethylacetamidinate, C4H9N2"}, "about": "A calculated cycle of thermal atomic layer deposition (ALD), in growth on one face of the film itself, so it says nothing of nucleation on another material. Its values are calculated, and use a measurement only where they say so. The precursor and the process may never have been tried, and volatility wasn't calculated. * marks an adsorbed species, (g) a gas and (s) a solid. Formulas show which atoms are joined, and no multiple bonds.", "caveat": "In rev-vdW-DF2's tests of this slab with Cl, CO and an adatom, a finer k-mesh than the energies' moved an energy of adsorption by up to 0.03 eV (2.5%), a wider cell (where the site was the same) by 0.01 eV (1.1%), and more held layers by 0.11 eV (10.4%), where the percentages are of those energies' mean size. By rev-vdW-DF2's static energies this ending would take up more Al even at the film's Al-poor limit, so a lone fragment here binds to a face that would probably be partly covered. The film is taken to be this form of the crystal, though it may grow in another, or be amorphous.", "series": ["Thermal ALD on θ-CuAl₂(101) with Al(N(CH3)2)3 and then H2, in which the metal's precursor changes", "Thermal ALD on θ-CuAl₂(101) from [Cu(Me-amd)]2, in which the co-reactant changes", "Thermal ALD from [Cu(Me-amd)]2 and Al(N(CH3)2)3 and then H2, in which the film or its face changes"], "conditions": "[Cu(Me-amd)]2 at 10 Pa for 2 s, then Al(N(CH3)2)3 at 100 Pa for 10 s, then H2 at 100 Pa for 10 s, each followed by 5 s in vacuum. Single Cu(Me-amd) units are in equilibrium with larger molecules, which are taken to land as such units with no barrier. Single Al(N(CH3)2)3 units are in equilibrium with larger molecules, which are taken to land as such units with no barrier.", "method": {"slab": "The slab was cut from the crystal at rev-vdW-DF2's lattice (a = 6.044, c = 4.870 Å), and is 6.3 Å thick, with its lowest 42% of atoms held and Al and Cu outermost. In rev-vdW-DF2 its surface energy is 20% above that of the lowest face that was tried, (001), at chemical potentials midway between those of the film's equilibria with its two neighbouring solids.", "dft": "Plane-wave PAW DFT in our DFT code. Each adsorbed fragment and each step was calculated alone on a slab about 11 to 14 Å wide. Learned potentials proposed poses and paths, and rev-vdW-DF2 gave the structures and the adsorbates' harmonic vibrations. r²SCAN+rVV10, optB88-vdW and RPBE are single points on those. optB88-vdW is close kin to rev-vdW-DF2, so their agreement shows little. RPBE has no dispersion, and can leave a molecule unbound on those structures, which acts as a false barrier to its landing, so its kinetics means little for bulky precursors.", "network": "The steps were listed by rule: the loss of each ligand, the scissions of small fragments, chosen transfers of H and of ligands, and the ways to volatile products. A step outside that list may be faster. A metal complex or silane that any of our cycles doses is taken only in the pose in which it lands, even where a step makes it on the face. Some have a form that is lower by 0.2 to about 2 eV, so such a step can be far too slow. A larger ligand breaks down only by the one or two routes that a rough search with the learned potential PET-MAD found easiest, and takes H in one order. That choice matters: for one Ru precursor, adding other cycles' carbon fragments cut the growth 7 to 600 times, and the precursor's own deposition thousands of times. The co-reactant by itself runs on all this cycle's steps, which depend on the precursor's ligands, so its own deposit, and whether growth counts as self-limited, can differ greatly between cycles on one face.", "rates": "Harmonic transition-state theory, on the adsorbates' own modes less a saddle's lowest, with those under 50 cm⁻¹ raised to that, and ideal gases with their full entropy. There's no tunnelling, and equivalent paths count once. Diffusion and a molecule's landing in its adsorbed state are assumed to have no barrier. An atom joins or leaves a solid, with no barrier, as a bare adatom. On a flat face a lone one usually lies well above the solid, so the last ligand may leave more easily at a real step or island. A metal atom can also do so with one of the face's O, as at a kink, and in a further run with one halogen. Either can give etching, which may or may not be real. Where DFT's layers of a compound film's own elements, or of Al or Zn, gather into islands, atoms also pass straight between those and the solids, which can speed etching as well as growth, though a step's values are a lone adatom's. Other atoms first have to leave theirs.", "simulation": "Our own mean-field rate equations, with 15 sites a nm² and nothing fitted to measurements, ran from the clean face for up to 100 cycles. Residues can go on building up for thousands, so even a growth that isn't marked as still changing may later fall, or stop. By-products never return, one with a metal, Si or B but no C or H leaves no faster than its vapour pressure in that functional allows (where it isn't also a reactant, and the calculated solids and 100 Pa of O2 can make it up; RPBE's is often many powers of ten above the others', and can give false etching), and the face keeps its structure. In a cycle, residues stay on top and block the face, and a solid that their chemical potentials favour is only noted. The precursor was also run by itself, on the steps that all its cycles on this face share, and once more with its metal's carbides, nitrides, oxides and phosphides free to grow and one atomic layer of the film within reach. Any carbon of its own can also become graphite, with no barrier, in a third such run, and in no other. In those three its own O, and its N except on a nitride, are crowded as its other fragments are. No other solid has a surface of its own, so the model can miss the growth of an oxide that ends a real window. The cycles ended sooner only where they repeated exactly, or were very slow to integrate. Any others are marked as still changing if their deposit varied by over 5% plus 0.005 atoms a nm² in the last 30, unless they swing. A swing's mean can depend on the time steps. The metal and each calculated compound of the film's two elements can grow, with no barrier to nucleation or to mixing, though a bare metal atom reaches a compound only through its pure solid, and one atomic layer of the earlier film can react in each cycle, or in the whole of a reactant's run by itself. Many windows rest on that depth. Bare foreign adatoms that are under 1e-20 a site name no solid, unless the face also holds islands of them, or bare carbon chains.", "crowding": "A fragment's binding weakens as in DFT's layers of it, or of one with the same two or more atoms other than H, and steeply beyond the densest, which a small cell can make too sharp for a large ligand. Any other, and NH3, is raised by the layer's spreading pressure times its van der Waals footprint, and if it's volatile by at most its binding. Any attraction in DFT's layers is left out, unless single atoms gather into islands. A gas with a calculated vapour pressure counts as volatile above 1e-4 Pa, a sharp switch that can itself start or stop the growth. Only this cycle's own layers lend their curves, so another cycle on this face may crowd the same fragment differently. A molecule that may lie on top of the layer takes almost no room, so one that evaporates slowly can pile up past a layer. A metal complex's saddle is raised as its reactants are, and any other by the mean of its two sides. There are no hydrogen bonds between unlike species, so NH3 and H2O are hindered too much. In 5678 of our rev-vdW-DF2 calculations of a fragment or a saddle in a layer of another, made after this rule was chosen, the mean rise was 0.52 eV, and 0.80 eV by this rule, whose mean error was 0.50 eV (77% of the rises' mean size). 40% of those layers were of O, CO, Cl or F, and 75% on pure metals. A full layer can jam, since a step's products need their whole size in it, which can give a false lack of growth. Growth can be very sensitive to those sizes: making one residue 7% smaller cut one cycle's a hundredfold, and giving fragments that differ only in H their own sizes, in place of one, moved some onsets by over 200 K, in several functionals alike. The model also assumes that H crowds only H, that bare metal atoms crowd only each other, that a co-reactant's own O, N, halogen, Si, B, Al or Zn species crowd only each other (but for O beside a halide or oxide precursor), and that all the rest crowd each other. In DFT's layers those groups do crowd each other. The assumption stands in for a real layer's defects and for reactions on top of it, so the groups' amounts can add up to more than a real face holds. One further run has a single group. Where a layer was calculated in two cells, and its lone fragment binds more strongly in the wider one than in the narrower, that gain is left out, as is any smaller repulsion."}, "checks_against_measurements": ["This model missed our pass mark against published processes (70% of each outcome right, and temperatures within 50 K, better than guessing their median and 75% in order). So did an earlier version, whose cases guided its changes. It ran at its own doses, on flat faces, and is fitted to no case, but wasn't built blind to any. Growth counted, self-limited or not, at any temperature that the paper tried, unless one foreign solid stayed favoured. The figures are rev-vdW-DF2's. Its new cases are too few for a pass. Of 6 processes that grew the metal, it grew it in 3, but all of those are just old cases with one more dose. In 6 that grew an oxide or a nitride, it grew no metal, but nothing else either. For 7 precursors, its temperatures of decomposition were a mean 219 K from the published ones (42% of the absolute temperature; +162 K with its sign), or 120 K (23%; +40 K) if their carbon can become graphite, against 85 K for guessing their median. Many of the published ones are only upper bounds, and one is disputed. On the old cases, which are no test of the changes, it grew the metal in 19 of the 24 that did (RPBE in 4, and rev-vdW-DF2 in 2 if every adsorbate crowds every other), and wrongly in 3 of the 11 that didn't. It was off by 78 K (16%; +58 K) in 18 lowest reported temperatures of growth, against 47 K for guessing, and by 267 K (50%; +255 K) in 8 of decomposition, or 126 K (24%; +37 K) with graphite, against 86 K. Temperatures outside 50 to 650 °C count as those ends, and without graphite 9 of the 15 precursors didn't decompose below 650 °C. Most of the processes that grew the metal burn the ligands of Ru, Rh or Ir, and none confirms the model's growth from a chloride, or of a silicide or an aluminide.", "The model also missed our pass mark on published processes for Co, Cu, Ni, Pt, W and four nitrides, with no silicide or aluminide among them. They were listed beforehand, but the model was then changed after runs on closely related cycles, and a few weren't calculated. In rev-vdW-DF2 it grew the metal in 13 of 15 that did (7 if every adsorbate crowds every other, and 4 in RPBE), though two of those were only a Cu precursor's own decomposition. The count stayed at 13 until more of nitrogen's steps were added, which made it 14, but that came after these results had been seen, so the gain is no test. It grew the metal in just 2 of 12 more that had been set aside as poorer tests. It grew a conducting nitride in 2 of 10 that did, and only from 450 °C. Of 28 that gave an oxide, another nitride or nothing, it wrongly grew the conductor in 11 (4 with that crowding), and nothing in 14. With O₂ or O₃ as the only co-reactant, all 12 processes of Co, Cu, Ni and W really gave oxides, but it gave the metal in 7. It was off by a mean 122 K (23% of the absolute temperature; +89 K with its sign) in 11 lowest reported temperatures of growth, most of all on the nitrides, against 79 K for guessing their median. In 11 temperatures of decomposition, many only bounds and none on Cu or Ni, it was off by 264 K (51%; +264 K), or 135 K (26%; +84 K) with graphite, against 66 K. Those figures count as 650 °C the 2 that didn't grow below that, and the 7 that didn't decompose (1 with graphite).", "Against the tabulated enthalpies of 26 whole reactions of 12 precursors (halides, carbonyls and RuO₄), for each molecule of precursor, the mean absolute error was 1.57 eV (47% of the mean size) in rev-vdW-DF2, 1.59 (47%) in r²SCAN+rVV10, 1.94 (57%) in optB88-vdW and 1.76 (52%) in RPBE. Every one was too far uphill in every method, so the methods' spread doesn't show this error. VASP repeated three of them in all but RPBE, and was a further 0.05 to 0.36 eV uphill (2% to 13% of the error). In rev-vdW-DF2, 93 differences between them of over 0.3 eV (5.1 on average) were 15% off, and 95% had the right sign. So rev-vdW-DF2 missed our pass mark (0.5 eV and 15%). For 3 that burn two precursors' ligands, the mean absolute error was 5.53 eV (8.9% of the mean size) in rev-vdW-DF2, 4.46 (7.1%) in r²SCAN+rVV10, 5.67 (9.1%) in optB88-vdW and 4.88 (7.8%) in RPBE. So rev-vdW-DF2 missed our pass mark (the same).", "Against 15 barriers of small molecules on Ru, Rh, Ir and NiAl, derived from measurements (three are those of functionals that match molecular beams, one of them RPBE), the mean absolute error was 0.41 eV (46% of the mean size) in rev-vdW-DF2, 0.50 (55%) in r²SCAN+rVV10, 0.35 (39%) in optB88-vdW and 0.16 (18%) in RPBE. On average rev-vdW-DF2 put the 7 from the gas 0.56 eV (77%) too low, the 5 splittings on the surface 0.29 eV (31%) too low and the 3 recombinations 0.28 eV (22%) too high. In rev-vdW-DF2, 29 differences between them of over 0.2 eV (0.87 on average) were 58% off, and 86% had the right sign. So rev-vdW-DF2 missed our pass mark (0.2 eV and 25%, with differences under 50% off and 85% right in sign). RPBE met it. Trends between faces are barely tested. No measured case had a halogen, a precursor or a large ligand, or was on Mo or a silicide.", "Against 9 binding energies of H, O and small molecules on Ru, Rh and Ir, derived from measurements, the mean absolute error was 0.33 eV (29% of the mean size) in rev-vdW-DF2, 0.49 (43%) in r²SCAN+rVV10, 0.33 (29%) in optB88-vdW and 0.29 (25%) in RPBE. In rev-vdW-DF2, all of them were too strong. RPBE's error is mostly that of NH₃ and two alkanes, which it binds too weakly or not at all. In rev-vdW-DF2, 7 differences between them of over 0.2 eV (0.61 on average) were 25% off, and 100% had the right sign. So rev-vdW-DF2 missed our pass mark (0.2 eV and 25%, with differences under 50% off and 85% right in sign). Trends between faces are barely tested. No measured case had a halogen, a precursor or a large ligand, or was on Mo or a compound."], "this_network": {"fragments": 71, "steps": {"with a saddle": 106, "with no saddle on their lowest proposed path": 1}, "layers": 15}, "how_steps_are_given": "Each functional's list is the reaction energy and the barrier (electronic, in eV), and log10 of the rate constant per second at 200, 300 and 400 °C. All are for the bare face, and count from reactants that lie apart, so crowding changes them. A rate is the constant times each reactant's coverage, and a landing's is for one site at its dose's pressure. The bonds and the prefactor are rev-vdW-DF2's, and the prefactor goes with the electronic barrier at 300 °C. The lists of fastest steps rank only scissions, chosen transfers and desorption, and not additions or most other reverse steps, which may be faster.", "cycle": {"simulation": "rev-vdW-DF2's at 150 °C", "outcome": "self-limited growth, off the film's composition, with solid C favoured", "its last cycle's balance for each Cu atom, to two figures, without traces but with side reactions, which an endless supply of gas can make huge": "0.19 [Al(N(CH3)2)3]2(g) + 0.5 [Cu(Me-amd)]2(g) + 0.092 H2(g) → Cu(s) + 0.34 Al(N(CH3)2)2(Me-amd)(g) + 0.047 Al(N(CH3)2)3(g) + 0.35 HMe-amd(g) + 0.26 CH3CHNCH3(g) + 0.32 HN(CH3)2(g) + 0.056 CH3NCH2(g) + 0.27 HCN(g)", "route": "One closed route along that cycle's net flows, for one unit of Cu. Others run beside it, so its net reaction needn't be the balance. On balance this route takes up no Al(N(CH3)2)3.", "net": {"reaction": "1/2 [Cu(Me-amd)]2(g) + 1/2 H2(g) → Cu(s) + HMe-amd(g)", "electronic energy, and free energy at 200, 300 and 400 °C with each gas at 1 bar, in eV": {"rev-vdW-DF2": [-0.7, -0.76, -0.79, -0.82], "r²SCAN+rVV10": [-0.88, -0.94, -0.98, -1.01], "optB88-vdW": [-0.63, -0.69, -0.72, -0.75], "RPBE": [-0.69, -0.76, -0.79, -0.82]}, "agreement": "The functionals agree on the sign at 300 °C, where they differ by up to 0.26 eV, or 32% of its mean size.", "by_other_methods": {"about": "Enthalpy at 298 K, partly from measurement. The gases and the solid's free atoms are in each method, in Gaussians, with rev-vdW-DF2's vibrations. The atoms condense by their elements' measured enthalpies of sublimation (CRC Handbook, 2000), and a compound forms from its elements in rev-vdW-DF2. It has no spin–orbit coupling, whose lowering of a heavy atom would put deposition further downhill. No rate or simulation uses it. Against the tabulated enthalpies of 12 reductions of gaseous halides and oxides by H₂, the mean absolute error was 0.46 eV (20% of the mean size) in ωB97M-V, 0.55 (23%) in ωB97M(2) and 0.35 (15%) in CCSD(T). So ωB97M-V missed our pass mark (0.5 eV and 15%). On the 26 reactions by which the slabs' methods were checked, the mean absolute error was 0.72 eV (21% of the mean size) in ωB97M-V, 0.85 (25%) in ωB97M(2) and 0.32 (9.4%) in CCSD(T). On the 3 that burn ligands, the mean absolute error was 1.68 eV (2.7% of the mean size) in ωB97M-V, 1.68 (2.7%) in ωB97M(2) and 0.32 (2.1%) in CCSD(T) (on the 1 that gave a value). No scored case had Rh or Ir.", "enthalpy_at_25_°C_eV": {"CCSD(T)": -0.18, "ωB97M-V": -0.65, "ωB97M(2)": -0.28}}}, "doses": [{"dose": "[Cu(Me-amd)]2", "sum": "1/2 [Cu(Me-amd)]2(g) + H* → Cu(s) + HMe-amd(g)", "steps": [{"step": "[Cu(Me-amd)]2(g) → 2 Cu(Me-amd)*", "times": "1/2", "rev-vdW-DF2": [-4.99, 0.0, 3.7, 3.6, 3.6], "r²SCAN+rVV10": [-5.95, 0.0, 3.7, 3.6, 3.6], "optB88-vdW": [-4.98, 0.0, 3.7, 3.6, 3.6], "RPBE": [-2.92, 0.0, 3.7, 3.6, 3.6]}, {"step": "Cu(Me-amd)* → Cu* + Me-amd*", "rev-vdW-DF2": [0.11, 0.39, 8.1, 8.8, 9.3], "r²SCAN+rVV10": [0.29, 0.53, 6.6, 7.6, 8.3], "optB88-vdW": [0.07, 0.36, 8.4, 9.1, 9.5], "RPBE": [-0.03, 0.47, 7.3, 8.1, 8.7], "bonds_at_the_saddle": "Cu–N 2.51 Å", "log10_prefactor": 12.2}, {"step": "Me-amd* + H* → HMe-amd*", "rev-vdW-DF2": [0.45, 1.18, 0.9, 3.1, 4.6], "r²SCAN+rVV10": [0.42, 1.29, -0.2, 2.1, 3.8], "optB88-vdW": [0.51, 1.27, 0.0, 2.3, 3.9], "RPBE": [0.33, 1.35, -0.8, 1.6, 3.4], "bonds_at_the_saddle": "N–H 1.41 Å", "log10_prefactor": 13.5}, {"step": "HMe-amd* → HMe-amd(g)", "rev-vdW-DF2": [1.49, 1.49, 2.8, 5.4, 7.1], "r²SCAN+rVV10": [1.78, 1.78, -0.2, 2.9, 5.0], "optB88-vdW": [1.54, 1.54, 2.3, 4.9, 6.8], "RPBE": [0.5, 0.5, 13.0, 13.1, 13.1], "log10_prefactor": 18.5}, {"step": "Cu* → Cu(s)", "reaction_energy_eV": {"rev-vdW-DF2": 0.0, "r²SCAN+rVV10": 0.02, "optB88-vdW": -0.02, "RPBE": 0.13}}]}, {"dose": "H2", "sum": "1/2 H2(g) → H*", "steps": [{"step": "H2(g) → H2*", "times": "1/2", "rev-vdW-DF2": [-0.04, 0.0, 5.8, 5.7, 5.7], "r²SCAN+rVV10": [-0.04, 0.0, 5.8, 5.7, 5.7], "optB88-vdW": [-0.06, 0.0, 5.8, 5.7, 5.7], "RPBE": [0.01, 0.01, 5.8, 5.7, 5.7]}, {"step": "H2* → 2 H*", "times": "1/2", "rev-vdW-DF2": [-0.45, 0.68, 3.5, 4.6, 5.3], "r²SCAN+rVV10": [-0.78, 0.42, 6.2, 6.8, 7.3], "optB88-vdW": [-0.41, 0.79, 2.3, 3.6, 4.5], "RPBE": [-0.34, 0.83, 2.0, 3.3, 4.3], "bonds_at_the_saddle": "H–H 1.23 Å", "log10_prefactor": 10.6}]}]}, "competing_reactions": {"fastest_steps_of_each_reactant_and_ligand": {"Cu(Me-amd)*": [{"step": "Cu(Me-amd)* → Cu* + Me-amd*", "values": "as above"}, {"step": "Cu(Me-amd)* + H* → Cu* + HMe-amd*", "rev-vdW-DF2": [0.56, 1.31, -0.6, 1.8, 3.5], "r²SCAN+rVV10": [0.71, 1.47, -2.3, 0.4, 2.3], "optB88-vdW": [0.58, 1.37, -1.2, 1.3, 3.1], "RPBE": [0.3, 1.28, -0.2, 2.1, 3.8], "bonds_at_the_saddle": "Cu–N 2.12 Å, N–H 1.40 Å", "log10_prefactor": 13.4}, {"step": "Cu(Me-amd)* → Cu(CH3NC(CH2)NCH3)* + H*", "rev-vdW-DF2": [0.66, 1.43, -1.8, 0.5, 2.1], "r²SCAN+rVV10": [0.71, 1.56, -3.3, -0.7, 1.1], "optB88-vdW": [0.63, 1.43, -1.8, 0.5, 2.1], "RPBE": [0.91, 1.77, -5.5, -2.5, -0.4], "bonds_at_the_saddle": "C–H 1.75 Å", "log10_prefactor": 13.0}, {"step": "Cu(Me-amd)* → Cu(Me-amd)(g)", "rev-vdW-DF2": [4.76, 4.76, -30.2, -21.6, -15.6], "r²SCAN+rVV10": [5.46, 5.46, -37.7, -27.8, -20.8], "optB88-vdW": [4.77, 4.77, -30.3, -21.7, -15.6], "RPBE": [3.41, 3.41, -15.8, -9.7, -5.5], "log10_prefactor": 20.3}], "Al(N(CH3)2)3*": [{"step": "Al(N(CH3)2)3* → Al(N(CH3)2)2* + N(CH3)2*", "rev-vdW-DF2": [-0.05, 0.47, 8.3, 9.1, 9.7], "r²SCAN+rVV10": [-0.18, 0.5, 8.0, 8.9, 9.5], "optB88-vdW": [0.11, 0.47, 8.2, 9.1, 9.7], "RPBE": [0.03, 0.38, 9.2, 9.9, 10.4], "bonds_at_the_saddle": "Al–N 3.08 Å", "log10_prefactor": 13.3}, {"step": "Al(N(CH3)2)3* → Al(N(CH3)2)3(g)", "rev-vdW-DF2": [2.4, 2.4, -5.8, -1.6, 1.4], "r²SCAN+rVV10": [2.7, 2.7, -9.1, -4.2, -0.9], "optB88-vdW": [2.5, 2.5, -7.0, -2.5, 0.6], "RPBE": [0.72, 0.72, 12.1, 13.1, 13.1], "log10_prefactor": 19.5}], "H2*": [{"step": "H2* → H2(g)", "rev-vdW-DF2": [0.04, 0.04, 11.5, 11.4, 11.4], "r²SCAN+rVV10": [0.04, 0.04, 11.6, 11.5, 11.4], "optB88-vdW": [0.06, 0.06, 11.4, 11.3, 11.3], "RPBE": [-0.01, 0.0, 12.1, 11.9, 11.7], "log10_prefactor": 11.8}, {"step": "H2* → 2 H*", "values": "as above"}], "Me-amd*": [{"step": "Me-amd* → CH3CNCH3* + CH3N*", "rev-vdW-DF2": [-0.11, 1.09, 2.1, 4.0, 5.3], "r²SCAN+rVV10": [-0.19, 1.15, 1.5, 3.5, 4.8], "optB88-vdW": [-0.18, 1.05, 2.5, 4.3, 5.6], "RPBE": [-0.02, 1.37, -0.9, 1.5, 3.2], "bonds_at_the_saddle": "C–N 2.16 Å", "log10_prefactor": 13.6}, {"step": "Me-amd* → CH3NC(CH2)NCH3* + H*", "rev-vdW-DF2": [0.53, 1.31, 0.3, 2.4, 3.9], "r²SCAN+rVV10": [0.5, 1.2, 1.5, 3.4, 4.7], "optB88-vdW": [0.52, 1.36, -0.2, 2.0, 3.5], "RPBE": [0.84, 1.7, -3.8, -1.0, 1.0], "bonds_at_the_saddle": "C–H 1.74 Å", "log10_prefactor": 13.9}], "N(CH3)2*": [{"step": "N(CH3)2* → CH3NCH2* + H*", "rev-vdW-DF2": [0.49, 1.55, -1.5, 1.1, 3.0], "r²SCAN+rVV10": [0.46, 1.64, -2.4, 0.3, 2.3], "optB88-vdW": [0.47, 1.54, -1.4, 1.2, 3.0], "RPBE": [0.62, 1.59, -1.9, 0.8, 2.7], "bonds_at_the_saddle": "C–H 1.85 Å", "log10_prefactor": 14.7}]}, "the_precursor_alone": {"about": "One dose and purge of the precursor on the clean face at 400 °C, in rev-vdW-DF2's simulation.", "gases_given_off_less_taken_up_per_nm2": {"HCN(g)": 94, "CH3CHNCH3(g)": 94, "[Cu(Me-amd)]2(g)": -64, "H2(g)": 41, "HMe-amd(g)": 29, "C2H2(g)": 2.1, "C2H4(g)": 2.0}, "left_on_each_nm2": {"Cu*": 6.5, "N*": 4.1, "CH3NC(CH)N*": 1.6, "C*": 1.2, "CHCN*": 0.13}, "one_of_its_routes": "[Cu(Me-amd)]2(g) → 2 Cu(s) + HMe-amd(g) + CH3CHNCH3(g) + HCN(g)", "steps": [{"step": "[Cu(Me-amd)]2(g) → 2 Cu(Me-amd)*", "values": "as above"}, {"step": "Cu(Me-amd)* → Cu* + Me-amd*", "times": "2", "values": "as above"}, {"step": "Me-amd* → CH3CNCH3* + CH3N*", "values": "as above"}, {"step": "CH3N* → CH2N* + H*", "rev-vdW-DF2": [0.56, 1.36, 0.0, 2.2, 3.8], "r²SCAN+rVV10": [0.41, 1.42, -0.7, 1.7, 3.3], "optB88-vdW": [0.55, 1.41, -0.6, 1.8, 3.4], "RPBE": [0.98, 1.48, -1.3, 1.2, 2.9], "bonds_at_the_saddle": "C–H 1.67 Å", "log10_prefactor": 14.2}, {"step": "CH2N* → HCN* + H*", "rev-vdW-DF2": [0.42, 1.08, 3.2, 5.0, 6.2], "r²SCAN+rVV10": [0.42, 1.2, 2.0, 4.0, 5.4], "optB88-vdW": [0.47, 1.16, 2.4, 4.3, 5.6], "RPBE": [0.37, 1.04, 3.6, 5.3, 6.5], "bonds_at_the_saddle": "C–H 1.86 Å", "log10_prefactor": 14.5}, {"step": "Me-amd* + H* → HMe-amd*", "values": "as above"}, {"step": "HMe-amd* → HMe-amd(g)", "values": "as above"}, {"step": "CH3CNCH3* + H* → CH3CHNCH3*", "rev-vdW-DF2": [-0.16, 0.73, 5.5, 6.8, 7.8], "r²SCAN+rVV10": [0.03, 0.96, 3.1, 4.8, 6.0], "optB88-vdW": [-0.19, 0.75, 5.3, 6.7, 7.6], "RPBE": [-0.05, 0.73, 5.5, 6.8, 7.7], "bonds_at_the_saddle": "C–H 1.54 Å", "log10_prefactor": 13.2}, {"step": "CH3CHNCH3* → CH3CHNCH3(g)", "rev-vdW-DF2": [1.35, 1.35, 4.7, 7.0, 8.7], "r²SCAN+rVV10": [1.51, 1.51, 3.0, 5.6, 7.5], "optB88-vdW": [1.44, 1.44, 3.7, 6.3, 8.0], "RPBE": [0.28, 0.28, 13.0, 13.1, 13.1], "log10_prefactor": 18.9}, {"step": "HCN* → HCN(g)", "rev-vdW-DF2": [1.49, 1.49, 1.6, 4.3, 6.2], "r²SCAN+rVV10": [1.55, 1.55, 1.0, 3.8, 5.7], "optB88-vdW": [1.51, 1.51, 1.4, 4.1, 6.0], "RPBE": [0.63, 0.63, 10.8, 11.9, 12.7], "log10_prefactor": 17.4}, {"step": "Cu* → Cu(s)", "times": "2", "values": "as above"}]}, "by_thermodynamics": {"about": "Each reactant's most favourable overall reaction by itself or with the film, whatever its rate, among the calculated solids and this network's gases, by rev-vdW-DF2's free energy at 300 °C.", "[Cu(Me-amd)]2": {"reaction": "50/3 CuAl2(s) + [Cu(Me-amd)]2(g) → 8/3 Al4C3(s) + 56/3 CuAl(s) + 4 AlN(s) + 9 H2(g)", "electronic energy, and free energy at 200, 300 and 400 °C with each gas at 1 bar, in eV": {"rev-vdW-DF2": [-14.93, -20.02, -20.63, -21.26], "r²SCAN+rVV10": [-17.41, -22.5, -23.11, -23.74], "optB88-vdW": [-17.39, -22.48, -23.1, -23.72], "RPBE": [-9.84, -14.93, -15.54, -16.17]}, "agreement": "The functionals agree on the sign at 300 °C, where they differ by up to 7.57 eV, or 37% of its mean size."}, "Al(N(CH3)2)3": {"reaction": "20 CuAl2(s) + [Al(N(CH3)2)3]2(g) → 4 Al4C3(s) + 20 CuAl(s) + 6 AlN(s) + 18 H2(g)", "electronic energy, and free energy at 200, 300 and 400 °C with each gas at 1 bar, in eV": {"rev-vdW-DF2": [-13.67, -25.61, -27.24, -28.9], "r²SCAN+rVV10": [-15.95, -27.9, -29.53, -31.19], "optB88-vdW": [-16.88, -28.82, -30.45, -32.11], "RPBE": [-7.73, -19.67, -21.3, -22.96]}, "agreement": "The functionals agree on the sign at 300 °C, where they differ by up to 9.15 eV, or 34% of its mean size."}, "H2": "none"}, "decomposition_in_the_gas": {"method": "Single points in Gaussian bases in our DFT code, on PBE0-D3(BJ) structures, for the single steps that a search with the learned potential OrbMol-v2 found likeliest. Saddles have transition-state theory's rates, and bonds that break without one a ceiling, from rejoining at every collision. The rates are for 10 Pa of the vapour in 100 Pa of N2, and are forward ones alone, so less is lost where the products rejoin. Surfaces, chains and routes of several steps aren't counted, and can be far faster. Against 5 measured rates of silanes' and aluminium alkyls' eliminations at high pressure, the rates were off by a mean factor of 18.1 in ωB97M-V, 19.8 in PBE0-D3(BJ) and 86.0 in r²SCAN-D4. As free-energy barriers, in ωB97M-V, 8 differences between them of over 0.2 eV (0.68 on average) were 29% off, and 100% had the right sign. So ωB97M-V missed our pass mark (tenfold, with differences under 50% off and 85% right in sign). No transition metal's rate was checked, nor the slowing at low pressure. These rates aren't in the simulation.", "[Cu(Me-amd)]2": {"fastest_at_400_°C": "Cu(Me-amd) → CuH + CH3NC(CH3)NCH2", "doubts": ["These are the rates of the route through single Cu(Me-amd) alone, and neither the vapour's rate nor a ceiling on it: at 300 °C it's mostly oligomers, which may decompose far faster by themselves."], "log10 of the calculated channels' forward rate per second at 200, 300 and 400 °C": {"ωB97M-V": [-14.0, -7.5, -3.3], "PBE0-D3(BJ)": [-16.1, -9.0, -4.3], "r²SCAN-D4": [-18.1, -10.8, -6.0], "ωB97M(2)": [-18.1, -10.6, -5.7], "CCSD(T)": [-17.8, -10.3, -5.5]}, "notes_on_the_results": {"doubts": ["The splitting of Cu2(Me-amd)2 isn't counted as decomposition. In ωB97M-V, under 0.1% of the formula units in 10 Pa are single Cu(Me-amd) at 100 °C, and under 0.1% at 400 °C. The total lacks their reactions with each other, and the oligomers' own channels."]}}, "Al(N(CH3)2)3": {"fastest_at_400_°C": "Al(N(CH3)2)3 → AlH(N(CH3)2)2 + CH3NCH2", "doubts": ["These are the rates of the route through single Al(N(CH3)2)3 alone, and neither the vapour's rate nor a ceiling on it: at 300 °C it's mostly oligomers, which may decompose far faster by themselves.", "Some of these results are doubtful; see the notes after them."], "log10 of the calculated channels' forward rate per second at 200, 300 and 400 °C": {"ωB97M-V": [-10.5, -5.0, -1.2], "PBE0-D3(BJ)": [-9.6, -4.3, -0.5], "r²SCAN-D4": [-8.3, -3.2, 0.4], "ωB97M(2)": [-10.5, -5.0, -1.2], "CCSD(T)": [-10.8, -5.3, -1.4]}, "notes_on_the_results": {"doubts": ["The splitting of Al2(N(CH3)2)6 isn't counted as decomposition. In ωB97M-V, under 0.1% of the formula units in 10 Pa are single Al(N(CH3)2)3 at 100 °C, and 16.8% at 400 °C. The total lacks their reactions with each other, and the oligomers' own channels."]}}, "H2": {"fastest_at_400_°C": "H2 → 2 H", "log10 of a ceiling on the calculated channels' forward rate per second at 200, 300 and 400 °C": {"ωB97M-V": [-39.8, -31.6, -25.8], "PBE0-D3(BJ)": [-38.0, -30.1, -24.5], "r²SCAN-D4": [-39.4, -31.3, -25.6], "ωB97M(2)": [-39.8, -31.6, -25.8], "CCSD(T)": [-40.2, -31.9, -26.1]}}}}, "simulated_growth": {"about": "Simulated every 25 °C. Growth is the metal's atoms a nm² in the last cycle, and counts from 0.15. It's unlimited, as in chemical vapour deposition, if it's over 30 or if a dose of the precursor by itself still deposits over a quarter as much after 200 to 1,900 s of it, on the shared steps, which lack any traps or routes that this cycle's add. That deposit may then still be changing, by tenfold or more. What one reactant deposits otherwise is named at about that share, and etching is a net loss of the metal. Such rates assume an endless supply of gas. Self-limited growth needn't be saturated, since the cycle may clear the residues that stop a reactant by itself. A window is where growth is self-limited, the metal's share of the deposit is within 9 at.% of the film's, the precursor doesn't go on depositing with its residues, and no foreign solid is named. One is named only if it's favoured at the end of every dose (in unlimited growth, of the precursor's), among the elements and the incomplete set of compounds, nearly all binary, that were calculated. The face also has to hold over one atom a nm² of each of its foreign elements, even if only in whole ligands, so a solid may be favoured within a window too. Of several, the one that gains most for each of its atoms is named, though another may be more stable. Where the cycles swing, and no solid passes that test in all of them, one that passes it in over half of them is named. All four functionals put every checked deposition from a halide, a carbonyl or RuO4 too far uphill, by about half of its enthalpy's mean size, so a lack of growth, or etching, may be false even where they agree.", "doubt": "Any metal from the precursor by itself grows at this compound face's rates, though it would soon cover the face, so such growth may be false. As the precursor lands, a ligand already lets go of much of its hold on the metal, so its binding includes that, and its first barriers aren't those of the whole molecule. Whether a search finds such a form is partly chance, and can make similar precursors' binding differ by over 2 eV. The precursor's carbon has no sink in the model's main runs, so any that stays shuts the face, and limits the growth by assumption. A lack of deposition by the precursor alone, or a window's upper end, is therefore no sign that it's stable. In the other limit, if its carbon can also become graphite with no barrier, which may be too easy, the precursor alone first goes on depositing at 400 °C in rev-vdW-DF2. Only bare C atoms and chains become graphite, so any other fragments can jam the face, and delay that by over 100 K. Growth counts as self-limited at 300 to 400 °C in RPBE, though it's unlimited at a lower temperature. Only thresholds tell the two apart, so it may still rise in step with the dose. In rev-vdW-DF2 at 375 to 400 °C a dose converts or removes nearly all of the main solid in the one layer within reach, so with a deeper reach it might go on. Near or below the simulated amounts of Cu*, Me-amd*, C* and N*, DFT's layers rebuild the face or react, so their saturation is unsure, and a real face may go on reacting.", "rev-vdW-DF2": {"outcomes": {"50 to 100 °C": "no growth of CuAl2, with solid C favoured", "125 to 150 °C": "self-limited growth, off the film's composition, with solid C favoured", "175 °C": "no growth of CuAl2, with solid C favoured", "200 to 250 °C": "no growth of CuAl2, with solid C favoured; the co-reactant by itself, from the clean face, goes on depositing its own metal", "275 °C": "growth, off the film's composition, with solid C favoured; the co-reactant by itself, from the clean face, goes on depositing its own metal", "300 to 325 °C": "no growth of CuAl2, with solid AlN favoured; the co-reactant by itself, from the clean face, goes on depositing its own metal", "350 °C": "growth, off the film's composition, with solid AlN favoured; the co-reactant by itself, from the clean face, goes on depositing its own metal", "375 °C": "the cycles deposit an excess of the co-reactant's metal, off the film's composition, with solid AlN favoured; a dose converts or removes nearly all of the main solid within reach, so the amounts may depend on that assumed depth; the co-reactant by itself, from the clean face, goes on depositing its own metal", "400 to 650 °C": "unlimited growth, off the film's composition, with solid C favoured; a dose converts or removes nearly all of the main solid within reach, so the amounts may depend on that assumed depth; the co-reactant by itself, from the clean face, goes on depositing its own metal"}, "°C": [100, 150, 200, 250, 300, 350, 400], "Cu in a cycle": [0.11, 0.28, 0.1, 0.096, 0.0075, 3.4, 70], "Al in a cycle": [-0.054, 0, 0, 0, 0, 1.6, 44], "Cu from the precursor alone, with no sink for its carbon": [0.026, 0, 0, 0, 0, 0.02, 0.31], "Cu from the precursor alone, if its residues can form solids, and its carbon graphite, with no barrier": [0.026, 0, 0, 0, 0, 0.017, 0.19], "atoms from Al(N(CH3)2)3 alone, in one dose after a long exposure of the clean face": [0, 0, 0.28, 3.8, 34, 400, 3700], "still_changing_in_the_last_cycle": "100, 150, 200 and 275 to 300 °C", "earlier_cycles_that_did_grow_where_the_last_doesn't,_if_ten_or_more": {"175 °C": 21, "200 °C": 43, "225 °C": 46, "250 °C": 14, "300 °C": 53, "325 °C": 27}, "where_the_layer_swings_from_cycle_to_cycle_so_that_the_last_ones'_mean_is_given": "350 °C", "C left in broken ligands by its first dose": [0.63, 7.9, 9.2, 9.8, 12, 12, 6.2], "at_100_°C_where_the_cycles_give_no_growth": {"left_on_each_nm2": {"Cu*": 6.5, "CH3N*": 4.1, "CH3NC(CH)N*": 1.3}, "most_limiting_step": "H2* → 2 H*, in the dose and purge of H2. Its barrier on the bare face is 0.68 eV. Made ten times faster both ways, it raises the growth a few cycles later from 0.11 to 0.22, the most of 8 tried that pile up no residue. Over the last 20 of 200 more cycles the mean growth is 0.22 with that haste, and 0.08 without."}}, "r²SCAN+rVV10": {"°C": [100, 150, 200, 250, 300, 350, 400], "Cu in a cycle": [1.0, 0.13, 0.023, 0.043, 0, 0.0082, 0.65], "Al in a cycle": [0, 0, 0, 0, 0, 0, 0], "Cu from the precursor alone, with no sink for its carbon": [0, 0.015, 0, 0, 0, 0, 0.019], "Cu from the precursor alone, if its residues can form solids, and its carbon graphite, with no barrier": [0, 0.015, 0, 0, 0, 0, 0.0078], "atoms from Al(N(CH3)2)3 alone, in one dose after a long exposure of the clean face": [0, 0, 0.059, 1.9, 270, 2300], "still_changing_in_the_last_cycle": "125, 250 and 350 °C", "earlier_cycles_that_did_grow_where_the_last_doesn't,_if_ten_or_more": {"50 °C": 11, "150 °C": 42, "225 °C": 11, "250 °C": 27, "275 °C": 28, "325 °C": 10, "375 °C": 15}, "C left in broken ligands by its first dose": [1.1, 10, 12, 12, 12, 12, 11], "at_50_°C_where_the_cycles_give_no_growth": {"left_on_each_nm2": {"Cu*": 6.5, "H*": 4.3, "Me-amd*": 3.8}, "most_limiting_step": "Me-amd* + H* → HMe-amd*, in the dose and purge of [Cu(Me-amd)]2. Its barrier on the bare face is 1.29 eV. Made ten times faster both ways, it raises the growth a few cycles later from 0.087 to 0.39, the most of 4 tried that pile up no residue. Over the last 20 of 200 more cycles the mean growth is 0.38 with that haste, and 0.087 without."}}, "optB88-vdW": {"outcomes": {"50 °C": "no growth of CuAl2, with solid AlN favoured", "75 to 100 °C": "no growth of CuAl2, with solid C favoured", "125 to 150 °C": "self-limited growth, off the film's composition, with solid C favoured", "175 °C": "unlimited growth, off the film's composition, with solid C favoured", "200 °C": "no growth of CuAl2, with solid C favoured", "225 to 300 °C": "no growth of CuAl2, with solid C favoured; the co-reactant by itself, from the clean face, goes on depositing its own metal", "325 to 350 °C": "no growth of CuAl2, with solid AlN favoured; the co-reactant by itself, from the clean face, goes on depositing its own metal", "375 °C": "growth, off the film's composition, with solid AlN favoured; the co-reactant by itself, from the clean face, goes on depositing its own metal", "400 °C": "growth, off the film's composition, with solid C favoured; the co-reactant by itself, from the clean face, goes on depositing its own metal", "425 °C": "unlimited growth, off the film's composition, with solid C favoured; the co-reactant by itself, from the clean face, goes on depositing its own metal", "450 to 650 °C": "unlimited growth, off the film's composition, with solid C favoured; a dose converts or removes nearly all of the main solid within reach, so the amounts may depend on that assumed depth; the co-reactant by itself, from the clean face, goes on depositing its own metal"}, "°C": [100, 150, 200, 250, 300, 350, 400], "Cu in a cycle": [0.02, 0.66, 0.028, 0.12, 0.088, 0.086, 18], "Al in a cycle": [0, 0, 0, 0, 0, 0, 0.57], "Cu from the precursor alone, with no sink for its carbon": [0.0052, 0.16, 0, 0, 0.01, 0.029, 0.4], "Cu from the precursor alone, if its residues can form solids, and its carbon graphite, with no barrier": [0.0052, 0.16, 0, 0, 0.0099, 0.03, 0.31], "atoms from Al(N(CH3)2)3 alone, in one dose after a long exposure of the clean face": [0, 0, 0.15], "still_changing_in_the_last_cycle": "125, 175 and 275 °C", "earlier_cycles_that_did_grow_where_the_last_doesn't,_if_ten_or_more": {"200 °C": 22, "225 °C": 12, "275 °C": 71, "300 °C": 29, "325 °C": 62, "350 °C": 30}, "C left in broken ligands by its first dose": [0.48, 9.4, 7.6, 4.3, 7.1, 12, 4.3], "at_100_°C_where_the_cycles_give_no_growth": {"left_on_each_nm2": {"CH3N*": 4.1, "Cu*": 2.3, "CH3CNCH2*": 1.1}, "most_limiting_step": "CH3N* → CH2N* + H*, in the dose and purge of H2. Its barrier on the bare face is 1.41 eV. Made ten times faster both ways, it raises the growth a few cycles later from 0.02 to 0.13, the most of 1 tried that pile up no residue. Over the last 20 of 200 more cycles the mean growth is 0.019 with that haste, and -0.0032 without."}}, "RPBE": {"outcomes": {"50 to 75 °C": "no growth of CuAl2, with solid AlN favoured", "100 to 150 °C": "no growth of CuAl2, with solid C favoured", "175 to 200 °C": "self-limited growth, off the film's composition, with solid C favoured", "225 °C": "self-limited growth, off the film's composition", "250 °C": "self-limited growth, off the film's composition, with solid AlN favoured; a dose converts or removes nearly all of the main solid within reach, so the amounts may depend on that assumed depth", "275 °C": "unlimited growth, off the film's composition, with solid C favoured", "300 to 325 °C": "self-limited growth, off the film's composition, with solid AlN favoured", "350 to 400 °C": "self-limited growth, off the film's composition, with solid C favoured", "425 to 500 °C": "unlimited growth, off the film's composition, with solid C favoured", "525 to 550 °C": "unlimited growth, off the film's composition, with solid C favoured; the co-reactant by itself, from the clean face, goes on depositing its own metal", "575 to 650 °C": "unlimited growth, off the film's composition, with solid C favoured"}, "°C": [100, 150, 200, 250, 300, 350, 400], "Cu in a cycle": [0, 0.011, 1.9, 2.8, 7.1, 2.6, 22], "Al in a cycle": [0, 0, 0, 1.2, 3.8, 0, 0], "Cu from the precursor alone, with no sink for its carbon": [0, 0.018, 0.023, 0.66, 0.82, 0.59, 1.1], "Cu from the precursor alone, if its residues can form solids, and its carbon graphite, with no barrier": [0, 0.018, 0.023, 0.66, 0.82, 0.34, 0.23], "atoms from Al(N(CH3)2)3 alone, in one dose after a long exposure of the clean face": [0, 0, 0, 0, 0, 0.063, 1.2], "still_changing_in_the_last_cycle": "150 and 325 to 350 °C", "C left in broken ligands by its first dose": [0, 0.29, 4.4, 4.6, 0.53, 0.042, 0.09], "at_150_°C_where_the_cycles_give_no_growth": {"left_on_each_nm2": {"Cu*": 6.5, "CH3N*": 3.9, "Al(Me-amd)*": 2.1, "Cu(Me-amd)*": 0.83}, "most_limiting_step": "None was confirmed. Making Al(N(CH3)2)3* → Al(N(CH3)2)2* + N(CH3)2* ten times faster both ways raises the growth a few cycles later from 0.013 to 0.082, the most of 16 tried that pile up no residue, but that gain fades. Over the last 20 of 200 more cycles the mean growth is 0.066 with that haste, and 0.064 without. No other step was followed so long."}}, "rev-vdW-DF2, if every adsorbate crowds every other": {"50 to 75 °C": "no growth of CuAl2, with solid AlN favoured", "100 to 175 °C": "no growth of CuAl2, with solid C favoured", "200 to 225 °C": "self-limited growth, off the film's composition, with solid C favoured", "250 to 300 °C": "unlimited growth, off the film's composition, with solid C favoured", "325 °C": "self-limited growth, off the film's composition, with solid AlN favoured", "350 to 375 °C": "unlimited growth, off the film's composition, with solid C favoured", "400 °C": "self-limited growth, off the film's composition", "425 °C": "self-limited growth, off the film's composition, with solid C favoured", "450 °C": "unlimited growth, off the film's composition, with solid C favoured", "475 to 600 °C": "unlimited growth, off the film's composition, with solid AlN favoured", "625 to 650 °C": "unlimited growth, with solid AlN favoured"}}, "one_simulated_cycle": {"about": "Cycle 100 of rev-vdW-DF2's simulation at 150 °C, on each nm². Only the largest amounts are given.", "doses": [{"dose": "[Cu(Me-amd)]2", "gases_given_off_less_taken_up": {"[Cu(Me-amd)]2(g)": -0.14, "HMe-amd(g)": 0.098, "Al(N(CH3)2)2(Me-amd)(g)": 0.09, "CH3CHNCH3(g)": 0.075, "HN(CH3)2(g)": 0.067, "HCN(g)": 0.03, "CH3NCH2(g)": 0.0076}, "left_after_its_purge": {"Cu*": 6.5, "CH3NC(CH)N*": 3.6, "Al(N(CH3)2)3*": 1.3, "N*": 0.72, "N(CH3)2*": 0.45, "CH3N*": 0.16}, "change_in_solids": {"Cu(s)": 0.31}}, {"dose": "Al(N(CH3)2)3", "gases_given_off_less_taken_up": {"[Al(N(CH3)2)3]2(g)": -0.056, "HCN(g)": 0.039, "H2(g)": 0.013, "HN(CH3)2(g)": 0.0082, "Al(N(CH3)2)3(g)": 0.0071, "Al(N(CH3)2)2(Me-amd)(g)": 0.007}, "left_after_its_purge": {"Cu*": 6.5, "CH3NC(CH)N*": 3.6, "Al(N(CH3)2)3*": 1.4, "N*": 0.71, "N(CH3)2*": 0.47, "CH3N*": 0.12}, "change_in_solids": {"Cu(s)": -0.033}}, {"dose": "H2", "gases_given_off_less_taken_up": {"H2(g)": -0.041, "HN(CH3)2(g)": 0.017, "HCN(g)": 0.0082}, "left_after_its_purge": {"Cu*": 6.5, "CH3NC(CH)N*": 3.6, "Al(N(CH3)2)3*": 1.4, "N*": 0.71, "N(CH3)2*": 0.43, "H*": 0.17}, "change_in_solids": {}}], "atoms_still_piling_up_in_each_cycle": {"C": 0.015, "N": 0.015}}, "simulated_window_up_to_400_°C": {"rev-vdW-DF2": "none", "r²SCAN+rVV10": "none", "optB88-vdW": "none", "RPBE": "none", "agreement": "No functional has one.", "rev-vdW-DF2, if every adsorbate crowds every other": "none", "self-limited growth, without the window's other conditions": {"rev-vdW-DF2": "125 to 150 °C", "r²SCAN+rVV10": "75 to 125 °C", "optB88-vdW": "125 to 150 °C", "RPBE": "175 to 250 and 300 to 400 °C"}}}